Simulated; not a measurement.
{"formula": "Hf2PtP", "space_group": "P2_1/m", "property": "plasma frequency and Fermi velocity", "method": {"name": "r²SCAN", "program": "The DFT code and BoltzTraP2 26.3.1", "known_error": "In our tests on 28 metals, its plasma frequencies missed the measured ones by 13% in the median and were mostly too high, most of all in the magnets Fe and FeSn, at 1.7 and 2.6 times the measured."}, "notes": ["BoltzTraP2 interpolated the bands from 2928 irreducible k-points. The sums over the Fermi surface are at 300 K, without spin–orbit coupling. The plasma frequency is Drude's, unscreened. All electrons are taken to have one mean free path λ, which isn't calculated. Correlations that make electrons heavier are left out."], "structure": {"cell": {"a": 5.338, "b": 3.676, "c": 7.698, "beta": 109.57}, "sites": [["Hf", "2e", 0.2177, 0.25, 0.4183], ["Hf", "2e", 0.7222, 0.25, 0.9332], ["Pt", "2e", 0.638, 0.25, 0.2981], ["P", "2e", 0.1169, 0.25, 0.8006]], "relaxed_in": "r²SCAN", "starting_structure": "a calculated one from the Alexandria database"}, "values": {"plasma_frequency_eV": 3.14, "rms_fermi_velocity_1e5_m_per_s": 4.55, "resistivity_times_mean_free_path_1e-16_ohm_m2": 24.4, "lowest_plasma_frequency_eV": 2.02, "highest_plasma_frequency_eV": 4.54, "resistivity_times_mean_free_path_along_best_axis_1e-16_ohm_m2": 12.5, "resistivity_times_mean_free_path_along_worst_axis_1e-16_ohm_m2": 55.2}, "ground_state": {"method": "r²SCAN", "program": "dft", "energy_above_hull_meV_per_atom": 106, "magnetic_order": "none"}, "notes_on_the_results": {"notes": ["The plasma frequency is 4.54 eV along b, 2.20 at 9° from a and 2.02 at 9° from the normal to the ab plane, with a root mean square of 3.14. On their own k-mesh, these sums have 0.32 states per eV and atom at the Fermi level.", "The resistivity times λ is 12.5 × 10⁻¹⁶ Ω m² along b, 39.7 along a and 55.2 normal to the ab plane, with a harmonic mean of 24.4."]}, "run_times": {"this_property": ["r²SCAN single point with band energies, 8 runs (8 atoms, 320 k-points): from 10 s (bands at 320 k-points) to 27 s (bands at 1,464 k-points) on 16 vCPUs, summing to 2.2 min.", "BoltzTraP2, band interpolation and Boltzmann transport, 4 runs (8 atoms, 6 bands): from 6 s (162 irreducible k-points) to 50 s (2,928 irreducible k-points) on 4 vCPUs (AMD EPYC), summing to 71 s.", "Together these used 40 vCPU-minutes."]}}